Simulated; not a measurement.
{"formula": "Tl2MoCl2F4", "space_group": "C2/m", "property": "altermagnetism and spin splitting", "method": {"name": "r²SCAN+U (U = 2.7 eV on Mo)", "program": "dft", "known_error": "Its classing of a given order agreed with a second analysis for all 137 antiferromagnets in our tests, so it is as sure as the calculated order and structure."}, "notes": ["These values belong to the calculated collinear order, which may well not be the real one, and another order would have others.", "The values leave out spin–orbit coupling.", "The remaining notes are on the crystal's structure and ground state.", "The gap in r²SCAN+U may be too narrow, but a U on Mo or W can also open a gap in a crystal that is really a metal.", "r²SCAN+U can choose the wrong magnetic order, or give one to a crystal that really has none."], "caution": "The crystal's structure or ground state is in some doubt; see the notes after the results.", "structure": {"cell": {"a": 11.736, "b": 6.208, "c": 5.209, "beta": 94.07}, "sites": [["Tl", "4i", 0.3552, 0, 0.3362], ["Mo", "2a", 0, 0, 0], ["Cl", "4i", 0.1869, 0, 0.8158], ["F", "8j", 0.0536, 0.2249, 0.2369]], "relaxed_in": "r²SCAN+U (U = 2.7 eV on Mo)", "starting_structure": "a calculated one, made by putting other elements into a structure from the Materials Project or the Crystallography Open Database and relaxing it with the learned potential PET-OMat"}, "values": {"is_altermagnet": false, "largest_spin_moment_within_a_sphere_μB": 1.06}, "ground_state": {"method": "r²SCAN+U", "program": "dft", "energy_above_hull_meV_per_atom": 0, "magnetic_order": "antiferromagnetic", "kind_of_order_is_decided_in_this_method": false}, "notes_on_the_results": {"notes": ["In the calculated order, spins are parallel out to 6.21 Å, and opposed in all of the Mo–Mo pairs at 6.64 Å and in none at 8.10 Å. The real crystal's pattern can be another.", "It isn't an altermagnet, since a translation takes one spin's atoms to the other's, which makes the two spins' bands the same at every k-point. None of the orders that were searched is one.", "The remaining notes are on the crystal's structure and ground state.", "The magnetic order is undecided, since the lowest states are too close to rank with confidence.", "The gap depends on the order: in r²SCAN+U and on the same k-points, another state, with a net moment of 2.0 μB per formula unit, has a gap that is 0.09 eV narrower."]}}